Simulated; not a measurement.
{"formula": "Ag2ZnSiSe4", "space_group": "I-4", "property": "Pockels effect", "method": {"name": "r²SCAN perturbation theory for χ⁽²⁾, the Raman tensors, the Born charges and the vibrations at Γ, in a clamped cell at 0 K and at low optical frequency", "program": "The DFT code, with our own scripts for combining those by Veithen, Gonze and Ghosez's formula", "known_error": "In our tests on three crystals whose gaps in r²SCAN are under 1.5 eV, CdSe's r was 0.9 times the measured one, GaAs's 1.4 times, and CuCl's had the wrong sign."}, "notes": ["r is in Voigt's notation, with x, y and z along a, b and c. Symmetry gives the entries that aren't listed, and all change sign in the inverted crystal.", "Each largest value is over all polarisations of the light and directions of the field. The field's sense, which isn't given, is the one that makes r positive, and its parts' signs follow that.", "A field E changes the refractive index n by −n³rE/2.", "The remaining notes are on the crystal's structure and ground state.", "r²SCAN puts Cu's and Ag's filled d levels too high, so such a compound's gap is typically 0.6 to 1.1 eV too narrow, and can close."], "values": {"largest_r_pm_per_V": 3.77, "largest_n3r_pm_per_V": 70.6, "largest_n3r_over_the_permittivity_along_the_field_pm_per_V": 7.17, "of_the_largest_r": {"light_polarised": "at θ = 52° from z and φ = −42° from x", "field": "at θ = 61° from z and φ = −36° from x", "electrons_part_pm_per_V": 2.57, "ions_part_pm_per_V": 1.2, "clamped_permittivity_along_the_field": 9.86, "vibrations_that_give_most": [{"frequency_cm-1": 128, "part_pm_per_V": 0.46, "kinetic_energy": "47% on Se, 32% on Ag and 17% on Zn"}, {"frequency_cm-1": 211, "part_pm_per_V": 0.32, "kinetic_energy": "60% on Se and 39% on Zn"}, {"frequency_cm-1": 140, "part_pm_per_V": 0.24, "kinetic_energy": "50% on Se, 29% on Zn and 21% on Ag"}]}, "r_pm_per_V": {"r41": -3.32, "r63": -2.96, "r51": 0.7, "r13": 0.34}, "electrons_parts_pm_per_V": {"r41": -2.21, "r63": -2.11, "r51": 0.5, "r13": 0.48}, "ions_parts_pm_per_V": {"r41": -1.1, "r63": -0.84, "r51": 0.2, "r13": -0.14}, "refractive_indices_for_light_polarised": {"across c": 2.677, "along c": 2.617}}, "structure": {"cell": {"a": 5.981, "c": 10.79}, "sites": [["Ag", "2a", 0, 0, 0], ["Ag", "2c", 0, 0.5, 0.25], ["Zn", "2b", 0, 0, 0.5], ["Si", "2d", 0, 0.5, 0.75], ["Se", "8g", 0.2096, 0.2645, 0.6295]], "relaxed_in": "r²SCAN", "starting_structure": "a calculated one, made by putting other elements into a structure from the Materials Project or the Crystallography Open Database and relaxing it with the learned potential PET-OMat"}, "ground_state": {"method": "r²SCAN", "program": "dft", "energy_above_hull_meV_per_atom": 6, "magnetic_order": "none"}, "notes_on_the_results": {"notes": ["The electrons' response keeps r²SCAN's own gap, which is about 1.4 eV on its k-mesh, though a mesh can miss the band edges. The cell is clamped, as above its acoustic resonances, so the part that a piezoelectric strain adds is left out.", "The product n³r is largest for about the same light and field as r.", "The ratio of n³r to the clamped permittivity along the field is largest for about the same light and field as r."]}, "run_times": {"this_property": ["r²SCAN DFPT Raman tensors and χ⁽²⁾ with their ground state (8 atoms, 4×4×4 k-mesh, 640-point k-mesh for the field's response in a reduced basis): 2.2 h on 16 vCPUs (Intel Xeon).", "r²SCAN DFPT Γ-point phonons, permittivity and Born charges with their ground state (8 atoms, 128 k-points, 192-point k-mesh for the field's response in a reduced basis): 6.8 min on 16 vCPUs (AMD EPYC).", "Together these used 37 vCPU-hours."]}}